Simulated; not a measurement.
{"formula": "Ba4YPd3O12", "space_group": "R-3m", "property": "electric field gradients and quadrupole couplings", "method": {"name": "r²SCAN", "program": "dft", "known_error": "In our tests on 74 crystals, none a known magnet or with a U, 83 quadrupole couplings lay typically 10% from the measured ones, but small ones can be far off, and in four salts with nearly degenerate d orbitals Fe's Mössbauer splittings were mostly 1.6 to 3 times too large."}, "notes": ["The gradients are for atoms at rest. Vzz is the tensor's principal value of largest size. A coupling is the size of eQVzz/h, for the isotope's tabulated quadrupole moment Q (Stone, IAEA, INDC(NDS)-0833, 2021). A site's number counts its element's sites in the structure's order.", "The gradients are those of the magnetic state, whose order, uneven filling of the orbitals or slight distortion can give a site a gradient or an asymmetry that the structure's symmetry forbids. Where it makes a site's atoms differ, the largest is given. An NQR line leaves out the hyperfine field of that order, which would split it.", "The remaining notes are on the crystal's structure and ground state.", "Without a U, r²SCAN can turn an insulating oxide or halide with moments into a metal.", "r²SCAN can give a metal moments that are too large, or that the real one lacks, and can choose the wrong order."], "caution": "Some of these results are doubtful; see the notes after them.", "structure": {"cell": {"a": 5.845, "c": 29.934}, "sites": [["Ba", "6c", 0, 0, 0.1258], ["Ba", "6c", 0, 0, 0.2873], ["Y", "3a", 0, 0, 0], ["Pd", "3b", 0, 0, 0.5], ["Pd", "6c", 0, 0, 0.412], ["O", "18h", 0.1516, 0.8484, 0.4568], ["O", "18h", 0.1592, 0.8408, 0.624]], "relaxed_in": "r²SCAN", "starting_structure": "a guess, made by putting other elements into another crystal's structure, and relaxing or resizing it with learned potentials"}, "values": {"sites": {"Ba1": {"Vzz_1e21_V_per_m2": 7.14, "asymmetry": 0.0, "isotope": "137Ba", "quadrupole_coupling_size_MHz": 40.7, "highest_NQR_line_MHz": 20.4}, "Ba2": {"Vzz_1e21_V_per_m2": 5.44, "asymmetry": 0.0, "isotope": "137Ba", "quadrupole_coupling_size_MHz": 31.0, "highest_NQR_line_MHz": 15.5}, "Y": {"Vzz_1e21_V_per_m2": -0.27, "asymmetry": 0.0}, "Pd1": {"Vzz_1e21_V_per_m2": null}, "Pd2": {"Vzz_1e21_V_per_m2": null}, "O1": {"Vzz_1e21_V_per_m2": -11.5, "asymmetry": 0.2, "Vzz_axis": "at right angles to c", "isotope": "17O", "quadrupole_coupling_size_MHz": 7.1, "highest_NQR_line_MHz": 2.11}, "O2": {"Vzz_1e21_V_per_m2": 11.2, "asymmetry": 0.18, "Vzz_axis": "towards a neighbouring Pd", "isotope": "17O", "quadrupole_coupling_size_MHz": 6.93, "highest_NQR_line_MHz": 2.07}}}, "ground_state": {"method": "r²SCAN", "program": "dft", "energy_above_hull_meV_per_atom": 6, "magnetic_order": "ferromagnetic"}, "notes_on_the_results": {"notes": ["In 10²¹ V/m², Vzz comes out as −1.17 (asymmetry 0.00) at Pd1 and −3.07 (asymmetry 0.00) at Pd2. That isn't given as a value, since it's what is left of large parts that cancel, on which our codes have disagreed.", "By Löwdin's projections, O1's p orbital along the axis of Vzz holds 1.80 electrons, and the two across it 1.54 each on average; O2's p orbital along the axis of Vzz holds 1.45 electrons, and the two across it 1.74 each on average. These counts move charge from anions to cations, so they compare only between sites with like neighbours, and to about 0.03 electron. In our tests such counts followed large changes of a gradient, but not always those of about 10%.", "At Ba1, Ba2 and Y, a coarser mesh of k-points may change the gradient by up to a quarter, or by 0.04 × 10²¹ V/m² where it is small.", "The remaining notes are on the crystal's structure and ground state.", "The ground state's Fermi level lies about 0.1 eV below a gap of about 2.0 eV, with 1 hole between them for every 20 atoms. A functional without exact exchange, or a high symmetry, can spread out a carrier that the real crystal traps."]}, "run_times": {"this_property": ["r²SCAN single point with electric field gradients, 2 runs (20 atoms, spin-polarised): 23 s (338 k-points) and 55 s (864 k-points) on 16 vCPUs (AMD EPYC).", "r²SCAN single point (20 atoms, 338 k-points, spin-polarised): 23 s on 16 vCPUs (AMD EPYC).", "Together these used 27 vCPU-minutes."]}}